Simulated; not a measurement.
{"series": "Binding of H₂PO₄⁻, to give Sc(III) with n × phosphate, at a net charge of +3 − n", "what_changes": "the number of ligands, n", "about": "These values are gathered from the members' own records, and the series may have further members that aren't given here. A pair of members is compared in the methods that have both. The methods disagree on it if two put it in opposite orders, each by more than any stated margin, and it's otherwise too close to tell if one is within that margin. Signs are counted likewise. A percentage is null where the mean size is within the margin. Agreement between methods doesn't show that they're right.", "quantities": [{"quantity": "log₁₀ K of binding, with 12 outer waters", "methods_and_checks": ["Single points in def2-TZVPD and SMD water, with any CCSD(T) in a local approximation (DLPNO) and near its basis limit, on B3LYP-D4's structures and vibrations of the lowest forms that a learned potential proposed, at 25 °C. Any CCSD(T) has ωB97M-V's outer waters. All methods share their arrangements, which scatter by about 6 kJ/mol a solute, so small differences between members may be chance. Against 553 binding constants that were measured, or follow from measured constants, ωB97M-V's values with 12 outer waters were 2.5 powers of ten off on average (50% of their mean size), with a mean error of +1.8. The other methods' average misses were: PBE0-D3(BJ) 3.3, r²SCAN-D4 2.9, CCSD(T) 2.5 (on 131). Between like-charged cases that differ only in the ion or the ligand, the 2741 changes were off by 67% of their measured mean size, and 92% of the 1754 of a power of ten or more had the right sign. Within one oxidation state, the 2708 changes were off by 67% of their measured mean size, and 92% of the 1736 of a power of ten or more had the right sign. The check of ωB97M-V, whose marks were 2 powers of ten, 50% and 85%, was missed."], "members": [{"member": "n = 1", "note": "[Sc(H₂O)₇]³⁺ + H₂PO₄⁻ ⇌ [Sc(H₂PO₄)(H₂O)₅]²⁺ + 2 H₂O.", "ωB97M-V": 3.8, "PBE0-D3(BJ)": 6.5, "r²SCAN-D4": 3.7, "CCSD(T)": 4.5}, {"member": "n = 2", "note": "[Sc(H₂PO₄)(H₂O)₅]²⁺ + H₂PO₄⁻ ⇌ [Sc(H₂PO₄)₂(H₂O)₄]⁺ + H₂O.", "ωB97M-V": 3.6, "PBE0-D3(BJ)": 4.2, "r²SCAN-D4": 2.4}], "agreement": {"margin": 0.5, "all methods": {"on_each_member's_sign": {"agree": 2, "disagree": 0}, "on_each_pair's_order": {"agree": 0, "disagree": 0, "too_close_to_tell": 1}}, "PBE0-D3(BJ) against ωB97M-V": {"on_each_member's_sign": {"agree": 2, "disagree": 0}, "on_each_pair's_order": {"agree": 0, "disagree": 0, "too_close_to_tell": 1}, "mean_difference": 1.65, "mean_absolute_difference_as_percent_of_the_mean_size": 44.6, "mean_absolute_difference_in_changes_between_members_as_percent_of_their_mean_size": null}, "r²SCAN-D4 against ωB97M-V": {"on_each_member's_sign": {"agree": 2, "disagree": 0}, "on_each_pair's_order": {"agree": 0, "disagree": 0, "too_close_to_tell": 1}, "mean_difference": -0.65, "mean_absolute_difference_as_percent_of_the_mean_size": 17.6, "mean_absolute_difference_in_changes_between_members_as_percent_of_their_mean_size": null}}}, {"quantity": "log₁₀ K of binding, with no outer waters", "methods_and_checks": ["Single points in def2-TZVPD and SMD water, with any CCSD(T) in a local approximation (DLPNO) and near its basis limit, on B3LYP-D4's structures and vibrations of the lowest forms that a learned potential proposed, at 25 °C. Each species' form was chosen by ωB97M-V, allowing for outer waters, and so needn't be its lowest without them, or in another method. Against 553 binding constants that were measured, or follow from measured constants, ωB97M-V's values with no outer waters were 9.3 powers of ten off on average (185% of their mean size), with a mean error of +9.3. The other methods' average misses were: PBE0-D3(BJ) 10.0, r²SCAN-D4 10.1, LC-ωPBE-D3(BJ) 10.4, CCSD(T) 9.1 (on 188). Between like-charged cases that differ only in the ion or the ligand, the 2741 changes were off by 121% of their measured mean size, and 93% of the 1754 of a power of ten or more had the right sign. Within one oxidation state, the 2708 changes were off by 120% of their measured mean size, and 93% of the 1736 of a power of ten or more had the right sign. The check of ωB97M-V, whose marks were 2 powers of ten, 50% and 85%, was missed."], "members": [{"member": "n = 1", "note": "[Sc(H₂O)₇]³⁺ + H₂PO₄⁻ ⇌ [Sc(H₂PO₄)(H₂O)₅]²⁺ + 2 H₂O.", "ωB97M-V": 11.3, "PBE0-D3(BJ)": 12.9, "r²SCAN-D4": 11.3, "LC-ωPBE-D3(BJ)": 12.9, "CCSD(T)": 12.0}, {"member": "n = 2", "note": "[Sc(H₂PO₄)(H₂O)₅]²⁺ + H₂PO₄⁻ ⇌ [Sc(H₂PO₄)₂(H₂O)₄]⁺ + H₂O.", "ωB97M-V": 9.7, "PBE0-D3(BJ)": 10.7, "r²SCAN-D4": 10.7, "LC-ωPBE-D3(BJ)": 10.4}], "agreement": {"margin": 0.5, "all methods": {"on_each_member's_sign": {"agree": 2, "disagree": 0}, "on_each_pair's_order": {"agree": 1, "disagree": 0}}, "PBE0-D3(BJ) against ωB97M-V": {"on_each_member's_sign": {"agree": 2, "disagree": 0}, "on_each_pair's_order": {"agree": 1, "disagree": 0}, "mean_difference": 1.3, "mean_absolute_difference_as_percent_of_the_mean_size": 12.4, "mean_absolute_difference_in_changes_between_members_as_percent_of_their_mean_size": 37.5}, "r²SCAN-D4 against ωB97M-V": {"on_each_member's_sign": {"agree": 2, "disagree": 0}, "on_each_pair's_order": {"agree": 1, "disagree": 0}, "mean_difference": 0.5, "mean_absolute_difference_as_percent_of_the_mean_size": 4.8, "mean_absolute_difference_in_changes_between_members_as_percent_of_their_mean_size": 62.5}, "LC-ωPBE-D3(BJ) against ωB97M-V": {"on_each_member's_sign": {"agree": 2, "disagree": 0}, "on_each_pair's_order": {"agree": 1, "disagree": 0}, "mean_difference": 1.15, "mean_absolute_difference_as_percent_of_the_mean_size": 11.0, "mean_absolute_difference_in_changes_between_members_as_percent_of_their_mean_size": 56.2}}}, {"quantity": "the product's shortest bond from the centre to that ligand, in Å", "methods_and_checks": ["B3LYP-D4 in C-PCM water, with no outer waters. Each species' form was chosen by ωB97M-V, allowing for outer waters, and so needn't be its lowest without them, or in another method."], "members": [{"member": "n = 1", "note": "In [Sc(H₂PO₄)(H₂O)₅]²⁺.", "B3LYP-D4": 2.003}, {"member": "n = 2", "note": "In [Sc(H₂PO₄)₂(H₂O)₄]⁺.", "B3LYP-D4": 2.018}]}]}